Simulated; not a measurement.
{"material": "amorphous In₇₃Ga₁₀Zn₉Sn₈ oxide", "family": "amorphous oxide semiconductors", "design": {"base": "In", "second": "Ga", "second_percent": 10, "third": "Sn", "third_percent": 8, "fourth": "Zn", "fourth_percent": 9}, "nominal_atomic_percent": {"Ga": 4.01, "In": 29.26, "O": 59.92, "Sn": 3.21, "Zn": 3.61}, "method": "One cell of this glass, which learned potentials quenched from the melt and DFT then relaxed. One cell's values scatter about the glass's. Springs kept the hot anions from pairing. So fast a quench leaves more disorder than a real glass has, and the composition may really crystallise or unmix. VASP then calculated the cells in r²SCAN+rVV10 at one k-point, without spin. A cell counts as relaxed if no force is over 0.15 eV/Å. A learned potential proposes how the ions follow a strain or a field, and directions in which it slides are pinned. That can leave one cell's modulus a fifth too high. The moduli are Voigt's averages, an upper bound. Neighbours are counted within 1.32 times the cation's usual distance to its three nearest anions, and their means are over the cations. The mean bond length averages each kind of bond's median. The formation energy is from the elements' crystals and molecules, whose runs had their own cutoff and k-meshes, with no correction. The electrons' responses are plain r²SCAN's. ε∞ is from our DFT code, by perturbation theory on a 3×3×3 mesh, with the cells as VASP had relaxed them. The ions' part of κ is VASP's, with Born charges from a finite field at one k-point. The spectrum is VASP's, of independent electrons on a 3×3×3 mesh, with the empty bands raised by HSE06's shift. Tauc's line is fitted where α is 30,000 to 200,000 per cm, and no gap is given where it ends well below the cells' lowest transitions. The index is at 633 nm, from our DFT code's ε∞, with that spectrum's dispersion.", "check_against_measurements": {"summary": "Against measurements on dense films and bulk glasses of oxides and oxynitrides, this method's mean error, and its root-mean-square error in a change, were: density 1% low and 5% (45 cases); Young's modulus 18% low and 21% (29 cases); index 1% high and 3% (34 cases); dielectric constant κ 3% low and 37% (76 cases); Tauc gap 13% low and 23% (31 cases, and 1 with no value). Over amorphous materials of all sorts, they were 1% high and 2% for 50 bond lengths, and 1% high and 13% for 53 coordination numbers. No formation energy or thermal conductivity was compared. Those cases had ε∞ from VASP's finite field at one k-point, so the index and κ with our DFT code's ε∞ haven't been compared with measurements.", "properties": {"density": {"bar": "met", "least_change_taken_as_resolved": "12%"}, "Young's modulus": {"bar": "missed, with an error in a change of 21% (23% among films), against a bar of 11% and 64% for predicting no change", "least_change_taken_as_resolved": "26%"}, "refractive index": {"bar": "missed, with an error in a change of 4.1% among films, against a bar of 3.5% and 19% for predicting no change", "least_change_taken_as_resolved": "7%"}, "dielectric constant κ": {"bar": "missed, with an error in a change of 37% (45% among films), against a bar of 15% and 90% for predicting no change", "least_change_taken_as_resolved": "57%"}, "mean bond length": {"bar": "missed, with an error in a change of 2.7% among films, against a bar of 2% and 22% for predicting no change", "least_change_taken_as_resolved": "4%"}, "mean coordination number": {"bar": "missed, with an error in a change of 13% (15% among films), against a bar of 10% and 69% for predicting no change", "least_change_taken_as_resolved": "17%"}}}, "atoms_in_the_cell": {"Ga": 4, "In": 30, "O": 61, "Sn": 3, "Zn": 4}, "density_g_per_cm3": 6.493, "youngs_modulus_gpa": 101.109, "mean_coordination": 5.293, "mean_bond_length_angstrom": 2.104, "formation_energy_ev_per_atom": -1.779, "static_dielectric_constant": 17.282, "refractive_index": 2.174, "bulk_modulus_gpa": 87.789, "shear_modulus_gpa": 38.649, "electronic_dielectric_constant": 4.381, "hse06_gap_between_levels_at_gamma_ev": 2.03, "failures": [], "structure_from_the_learned_potential": {"cubic_cell_side_angstrom": 11.111, "positions_angstrom": {"Ga": [[6.681, 6.797, 5.74], [3.317, 7.437, 5.18], [1.595, 2.797, 4.619], [9.288, 2.957, 6.84]], "In": [[1.683, 3.121, 0.889], [0.826, 0.331, 10.765], [10.034, 5.792, 8.743], [5.353, 6.566, 2.511], [9.94, 3.695, 3.861], [4.22, 7.084, 8.45], [4.541, 3.454, 3.037], [8.525, 11.062, 0.961], [1.146, 5.554, 6.201], [4.581, 4.57, 10.733], [6.06, 8.996, 0.206], [9.46, 2.776, 10.088], [3.002, 9.635, 1.899], [2.035, 6.977, 10.914], [1.315, 2.816, 8.162], [7.417, 3.299, 1.719], [6.974, 3.513, 4.994], [2.199, 5.599, 2.982], [6.751, 0.887, 8.398], [4.525, 1.026, 0.459], [3.362, 10.691, 8.957], [3.928, 2.096, 6.542], [10.17, 0.034, 7.814], [6.634, 4.273, 8.119], [2.125, 10.444, 5.212], [0.28, 8.317, 3.02], [8.341, 0.514, 4.624], [1.037, 8.465, 8.12], [7.515, 8.637, 8.501], [9.785, 8.487, 10.581]], "O": [[2.931, 1.619, 8.335], [1.565, 7.162, 4.325], [9.295, 10.84, 2.93], [6.67, 4.141, 11.038], [2.485, 3.397, 3.006], [6.728, 10.223, 7.327], [3.109, 5.742, 9.772], [9.562, 4.818, 10.648], [3.997, 6.111, 4.095], [8.673, 3.91, 8.351], [5.103, 2.592, 4.877], [8.172, 2.437, 3.57], [4.046, 5.187, 1.586], [5.658, 5.662, 9.172], [8.019, 7.656, 6.637], [10.818, 6.97, 7.016], [9.115, 5.047, 2.467], [6.401, 10.733, 4.553], [6.493, 10.695, 1.362], [2.813, 8.54, 9.207], [3.506, 2.817, 11.088], [2.283, 3.615, 6.247], [3.848, 0.289, 2.359], [5.636, 8.371, 9.372], [7.875, 1.855, 6.3], [0.251, 7.296, 9.831], [3.834, 10.673, 6.856], [8.489, 6.988, 9.533], [8.724, 1.027, 9.074], [1.801, 7.925, 1.582], [10.756, 1.942, 7.195], [6.341, 5.096, 6.239], [5.285, 0.18, 9.806], [6.861, 7.258, 3.958], [1.239, 10.122, 3.27], [0.465, 2.431, 10.112], [0.829, 1.38, 1.442], [6.364, 4.589, 3.127], [9.99, 7.488, 1.506], [0.702, 9.336, 6.237], [5.208, 7.784, 6.374], [0.67, 4.641, 4.345], [4.564, 8.254, 1.438], [0.39, 4.628, 7.945], [9.712, 7.802, 4.186], [2.815, 10.759, 11.046], [7.127, 7.019, 1.233], [5.606, 2.531, 7.899], [10.427, 10.233, 0.368], [2.68, 6.922, 6.864], [9.707, 9.12, 8.255], [3.759, 9.171, 4.61], [2.56, 1.28, 5.099], [1.187, 5.18, 1.123], [7.956, 9.516, 10.526], [9.402, 10.445, 5.939], [9.014, 4.292, 5.603], [11.067, 2.004, 4.193], [0.912, 10.623, 8.804], [8.758, 2.023, 0.748], [5.675, 2.116, 1.908]], "Sn": [[9.804, 8.497, 6.131], [8.457, 6.956, 2.786], [5.342, 9.774, 5.922]], "Zn": [[5.633, 0.322, 2.985], [11.06, 0.535, 2.892], [10.426, 5.543, 1.031], [7.551, 5.812, 10.733]]}}, "structure_relaxed_by_dft": {"cubic_cell_side_angstrom": 11.079, "positions_angstrom": {"Ga": [[6.657, 6.762, 5.711], [3.319, 7.409, 5.171], [1.591, 2.794, 4.6], [9.284, 2.95, 6.818]], "In": [[1.677, 3.118, 0.878], [0.839, 0.329, 10.749], [10.004, 5.77, 8.724], [5.334, 6.577, 2.48], [9.91, 3.676, 3.832], [4.198, 7.048, 8.42], [4.524, 3.486, 3.039], [8.504, 11.029, 0.956], [1.128, 5.544, 6.169], [4.57, 4.535, 10.682], [5.988, 9.064, 0.158], [9.438, 2.767, 10.064], [2.999, 9.615, 1.946], [2.059, 6.962, 10.889], [1.33, 2.815, 8.144], [7.405, 3.312, 1.707], [6.958, 3.493, 4.985], [2.179, 5.612, 2.952], [6.744, 0.877, 8.365], [4.524, 1.023, 0.472], [3.345, 10.647, 8.94], [3.927, 2.104, 6.519], [10.164, 0.028, 7.797], [6.622, 4.256, 8.113], [2.118, 10.415, 5.216], [0.264, 8.297, 3.017], [8.332, 0.509, 4.607], [1.043, 8.416, 8.104], [7.486, 8.602, 8.477], [9.753, 8.46, 10.545]], "O": [[2.932, 1.598, 8.297], [1.546, 7.138, 4.342], [9.263, 10.758, 2.921], [6.656, 4.091, 10.965], [2.474, 3.401, 2.984], [6.701, 10.184, 7.295], [3.082, 5.686, 9.724], [9.521, 4.8, 10.617], [3.986, 6.079, 4.069], [8.656, 3.897, 8.328], [5.097, 2.566, 4.85], [8.147, 2.416, 3.555], [4.035, 5.197, 1.547], [5.651, 5.664, 9.148], [7.989, 7.627, 6.617], [10.778, 6.938, 6.998], [9.081, 5.024, 2.444], [6.391, 10.704, 4.535], [6.453, 10.727, 1.348], [2.804, 8.492, 9.223], [3.488, 2.792, 11.031], [2.301, 3.632, 6.223], [3.824, 0.322, 2.382], [5.595, 8.351, 9.323], [7.855, 1.839, 6.297], [0.259, 7.257, 9.818], [3.808, 10.598, 6.84], [8.458, 6.965, 9.492], [8.713, 1.016, 9.059], [1.82, 7.857, 1.628], [10.755, 1.923, 7.166], [6.303, 5.066, 6.227], [5.285, 0.15, 9.785], [6.831, 7.273, 3.938], [1.236, 10.089, 3.274], [0.473, 2.424, 10.082], [0.811, 1.392, 1.452], [6.361, 4.604, 3.126], [9.953, 7.478, 1.501], [0.701, 9.304, 6.23], [5.17, 7.748, 6.341], [0.655, 4.626, 4.318], [4.55, 8.26, 1.422], [0.372, 4.598, 7.905], [9.679, 7.754, 4.182], [2.822, 10.714, 11.039], [7.102, 6.992, 1.22], [5.58, 2.52, 7.888], [10.413, 10.192, 0.375], [2.657, 6.912, 6.865], [9.688, 9.088, 8.245], [3.749, 9.146, 4.56], [2.558, 1.279, 5.1], [1.184, 5.168, 1.101], [7.922, 9.498, 10.498], [9.375, 10.412, 5.927], [8.988, 4.288, 5.576], [11.018, 1.979, 4.211], [0.936, 10.58, 8.787], [8.74, 2.018, 0.757], [5.649, 2.156, 1.9]], "Sn": [[9.776, 8.464, 6.115], [8.425, 6.93, 2.771], [5.326, 9.738, 5.887]], "Zn": [[5.615, 0.388, 3.0], [11.024, 0.524, 2.898], [10.4, 5.545, 1.007], [7.503, 5.805, 10.697]]}}, "run_times": ["r²SCAN response to a field in our DFT code, 4 runs (102 to 103 atoms): 33 to 35 s each on one H100."]}